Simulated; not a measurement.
{"step": "Ta((CH3)3CN)(N(CH3)2)3(NH3)* → Ta((CH3)3CN)(N(CH3)2)2(NH3)* + N(CH3)2*", "face": "ε-TaN(10-11)", "about": "Part of a network of reactions for the thermal atomic layer deposition of TaN on itself. The slab was cut from the crystal at rev-vdW-DF2's lattice (a = 5.210, c = 2.913 Å), and is 9.2 Å thick, with its lowest 58% of atoms held and N outermost. In rev-vdW-DF2 it had the lowest surface energy of 12 endings with the film's own formula, of 4 low-index faces that aren't polar, each in its smallest cell. In rev-vdW-DF2's tests of this slab with Cl, CO and an adatom, a finer k-mesh than the energies' moved an energy of adsorption by up to 0.02 eV (0.7%), a wider cell (where the site was the same) by 0.006 eV (0.3%), and more held layers by 0.03 eV (1.1%), where the percentages are of those energies' mean size. Vibrations are taken on a rigid slab, so by the reduced mass the stretch of a bond to one of its N, other than H's, can be a quarter or more too low. The film is taken to be this form of the crystal, though it may grow in another, or be amorphous.", "method": "Plane-wave PAW DFT in our DFT code. rev-vdW-DF2 made the structures and vibrations, from starts that learned potentials proposed, and r²SCAN+rVV10, optB88-vdW and RPBE are single points on those structures. optB88-vdW is close kin to rev-vdW-DF2, so their agreement shows little, and RPBE has no dispersion, so it binds large fragments too weakly. A star marks what is adsorbed. Each fragment is alone in its cell on a clean face, where a film that grows is crowded and rough. Energies are electronic, with no zero-point energy unless they say so. The slab is Ta84N84, with its lowest 98 atoms held, in a cell of 1.96 nm² by 27.5 Å, with a dipole correction. Its k-mesh is 2×2 shifted for structures and 2×2 shifted for energies, which are extrapolated from a Gaussian smearing of 0.2 eV. Each energy had a search for lower electronic states. rev-vdW-DF2's also tested for a magnet, and the other methods have spin only where it found one. Wavenumbers are with the slab held still, so by the reduced mass the stretch of a bond to one of its atoms is too low, by up to about half where that atom is much the lighter. Reactants and products are each at their lowest found, and apart, from runs that aren't among those timed here. Atoms count as bonded within 1.22 times the sum of their covalent radii plus 0.1 Å, and hollows of different stacking aren't told apart.", "search": "The learned potential PET-MAD began 18 scans and 40 guesses with the bonds half made, and refined the lowest, which it also tried at 24 other places. Another learned potential climbed from 32 copies of the lowest tops. DFT tried 4 of the lowest paths, and a lower one may exist. Moves between sites and conformers are taken to be faster than the step. One calculator jumped between all these structures, which is the likely cause of any warning on its trajectory's energy.", "known_errors": ["Against 15 barriers of small molecules on Ru, Rh, Ir and NiAl, derived from measurements (three are those of functionals that match molecular beams, one of them RPBE), the mean absolute error was 0.41 eV (46% of the mean size) in rev-vdW-DF2, 0.50 (55%) in r²SCAN+rVV10, 0.35 (39%) in optB88-vdW and 0.16 (18%) in RPBE. On average rev-vdW-DF2 put the 7 from the gas 0.56 eV (77%) too low, the 5 splittings on the surface 0.29 eV (31%) too low and the 3 recombinations 0.28 eV (22%) too high. In rev-vdW-DF2, 29 differences between them of over 0.2 eV (0.87 on average) were 58% off, and 86% had the right sign. So rev-vdW-DF2 missed our pass mark (0.2 eV and 25%, with differences under 50% off and 85% right in sign). RPBE met it. Trends between faces are barely tested. No measured case had a halogen, a precursor or a large ligand, or was on Mo or a silicide.", "In all 26 whole reactions that were checked against tabulated enthalpies (of metal halides, carbonyls and RuO₄), all four methods put the way from the gaseous precursor to the film too far uphill, by a mean 1.6 to 1.9 eV a molecule (47% to 57% of the mean size). Their spread doesn't show this error, and how it's shared among the steps is unknown.", "A random 162 steps were searched again on PET-MAD alone, about three times as hard and from another seed. In rev-vdW-DF2 its top was over 0.1 eV lower (about 14% of a typical barrier) in 24, and that much higher in 11. Only 10 of the lower ones were converged saddles that lead to the products, and those were at most 0.5 eV lower.", "As a test of the program alone, VASP made r²SCAN+rVV10 single points on the same structures for 1099 steps of smaller fragments without spin. Its barriers differed from our DFT code's by a mean 0.004 eV (0.6% of their mean size), and by at most 0.03."], "outcome": "The top is a saddle that was converged on DFT's forces, with a negative curvature along its mode. DFT relaxations from its two sides gave the structures before and after it. Those could stop at 0.05 eV/Å, so either may be a shelf and no true minimum.", "top_above_the_reactants_eV": {"rev-vdW-DF2": 0.0, "r²SCAN+rVV10": 0.01, "optB88-vdW": 0.0, "RPBE": -0.04, "range": "0.05 eV, of values near zero (0.01 eV without RPBE)"}, "reaction_energy_eV": {"rev-vdW-DF2": -2.25, "r²SCAN+rVV10": -2.33, "optB88-vdW": -2.19, "RPBE": -2.36, "range": "0.17 eV, 7% of their mean size (0.14 eV without RPBE)", "signs": "agree"}, "rates": {"about": "By transition-state theory, at kT/h over the highest in free energy of the top and the two sides, with no tunnelling, diffusion or count of equivalent paths. Where two fragments meet, a constant is per site, and is to be multiplied by both coverages. The adsorbate's atoms vibrate harmonically on a rigid slab, with imaginary modes and those under 50 cm⁻¹ raised to that, which understates the entropy of what is loosely bound.", "°C": [200, 300, 400], "forward": {"rev-vdW-DF2_zero_point_change_to_the_top_eV": -0.02, "rev-vdW-DF2_prefactor_over_the_top_at_300_°C_per_s": "3.1e+12", "log10_rate_constant_per_s": {"rev-vdW-DF2": [12.6, 12.6, 12.6], "r²SCAN+rVV10": [12.5, 12.5, 12.5], "optB88-vdW": [12.6, 12.6, 12.6], "RPBE": [13.0, 13.0, 12.9], "range": [0.5, 0.5, 0.4], "range_without_RPBE": [0.1, 0.1, 0.1]}}, "backward": {"rev-vdW-DF2_zero_point_change_to_the_top_eV": -0.02, "rev-vdW-DF2_prefactor_over_the_top_at_300_°C_per_s": "7.5e+11", "log10_rate_constant_per_s": {"rev-vdW-DF2": [-11.9, -7.7, -4.8], "r²SCAN+rVV10": [-12.9, -8.6, -5.6], "optB88-vdW": [-11.3, -7.3, -4.4], "RPBE": [-12.7, -8.3, -5.3], "range": [1.6, 1.3, 1.2], "range_without_RPBE": [1.6, 1.3, 1.2]}}}, "in_rev-vdW-DF2": {"apart": {"Ta((CH3)3CN)(N(CH3)2)3(NH3)*": "Ta to 1 N and 2 Ta; C to 1 Ta; H to 1 Ta; N to 1 Ta (×2)", "Ta((CH3)3CN)(N(CH3)2)2(NH3)*": "Ta to 1 N and 3 Ta; H to 1 Ta; N to 1 Ta (×2)", "N(CH3)2*": "N to 1 Ta"}, "along_the_path": {"before": {"eV_against_the_top_on_the_structures_mesh": 0.0, "parting_Ta1–N20_Å": 2.65, "bonded": "Ta to 1 N and 2 Ta; C to 1 Ta; H to 1 Ta; N to 1 Ta (×2)"}, "top": {"eV_against_the_top_on_the_structures_mesh": 0.0, "parting_Ta1–N20_Å": 2.82, "bonded": "Ta to 1 N and 2 Ta; C to 1 Ta; H to 1 Ta; N to 1 Ta (×2)"}, "after": {"eV_against_the_top_on_the_structures_mesh": -0.72, "parting_Ta1–N20_Å": 4.23, "bonded": "Ta to 1 N and 2 Ta; N to 1 Ta (×2)"}}, "at_the_top": {"bonds_to_the_slab_Å": {"Ta1–N(s)": [2.1], "Ta1–Ta(s)": [3.33, 3.36], "C11–Ta(s)": [2.65], "H13–Ta(s)": [2.24], "N20–Ta(s)": [2.22], "N38–Ta(s)": [2.28]}, "own_bonds_Å": {"C2–C6": 1.55, "C6–C7": 1.54, "C6–C11": 1.54, "Ta1–N15": 1.82, "C6–N15": 1.45, "C16–N20": 1.48, "N20–C21": 1.48, "Ta1–N29": 2.07, "C25–N29": 1.46, "N29–C30": 1.46, "Ta1–N38": 2.24, "C34–N38": 1.49, "N38–C39": 1.49, "Ta1–N43": 2.38}, "bader_charge_e": -0.15, "bader_charges_e": {"Ta1": 2.41, "C2": 0.02, "C6": 0.4, "C7": 0.02, "C11": -0.08, "N15": -1.17, "C16": 0.29, "N20": -1.14, "C21": 0.28, "C25": 0.34, "N29": -1.11, "C30": 0.33, "C34": 0.29, "N38": -1.17, "C39": 0.28, "N43": -1.1}, "work_function_eV": {"clean": 4.27, "with_it": 3.31}, "d_band_centre_of_the_bonded_atoms_when_clean_eV": 0.83, "largest_move_of_a_slab_atom_Å": 0.18, "wavenumbers_cm-1": "26i 54 62 70 79 92 101 107 112 122 130 157 172 186 189 195 198 208 212 219 227 238 245 253 255 261 284 287 293 298 303 306 318 322 334 340 361 378 389 397 420 434 472 491 516 526 544 560 566 687 792 865 870 890 900 944 969 989 999 1002 1027 1044 1065 1070 1072 1078 1090 1093 1110 1116 1118 1130 1173 1178 1183 1192 1215 1223 1234 1281 1343 1367 1370 1376 1381 1391 1398 1402 1410 1413 1415 1425 1430 1434 1436 1437 1439 1444 1445 1450 1450 1453 1454 1461 1465 1503 1534 1584 2755 2771 2840 2855 2868 2872 2883 2884 2888 2894 2900 2911 2918 2932 2940 2944 2955 2957 2989 3008 3014 3026 3032 3033 3046 3066 3081 3085 3366 3442", "structure_Å": "Ta1 0.00 0.00 2.10; C2 3.28 -0.05 4.19; H3 2.46 -0.12 4.92; H4 4.20 -0.42 4.68; H5 3.43 1.00 3.93; C6 3.00 -0.90 2.93; C7 3.03 -2.40 3.29; H8 4.01 -2.65 3.73; H9 2.25 -2.66 4.03; H10 2.89 -3.02 2.40; C11 4.21 -0.66 2.00; H12 4.20 0.39 1.65; H13 4.16 -1.43 1.19; H14 5.15 -0.82 2.54; N15 1.73 -0.55 2.33; C16 2.04 2.76 2.40; H17 1.85 2.45 3.44; H18 2.81 2.11 1.96; H19 2.43 3.79 2.42; N20 0.79 2.66 1.60; C21 -0.18 3.55 2.28; H22 0.20 4.59 2.35; H23 -1.13 3.60 1.72; H24 -0.38 3.20 3.31; C25 -1.40 1.02 4.85; H26 -1.71 1.91 4.30; H27 -0.94 1.36 5.79; H28 -2.32 0.45 5.14; N29 -0.46 0.19 4.11; C30 0.08 -0.78 5.07; H31 0.56 -0.27 5.93; H32 0.80 -1.45 4.60; H33 -0.74 -1.40 5.49; C34 -0.26 -3.15 2.38; H35 -0.24 -3.10 3.48; H36 0.77 -3.17 2.00; H37 -0.77 -4.09 2.09; N38 -0.99 -1.99 1.81; C39 -2.37 -2.06 2.34; H40 -3.02 -1.33 1.86; H41 -2.37 -1.90 3.44; H42 -2.80 -3.06 2.14; N43 -2.14 1.04 2.11; H44 -2.77 0.67 2.83; H45 -2.62 0.89 1.18; H46 -2.14 2.06 2.22; Ta(s) 1.45 0.17 -0.90; Ta(s) -0.89 -1.98 -0.47; N(s) -0.35 -0.01 0.02; Ta(s) 4.75 -0.13 -0.54; Ta(s) 1.12 3.53 -0.41"}}, "notes": ["Whatever has over nine atoms other than H is in a wider cell than the rest. Each energy is taken against its own cell's clean slab.", "In RPBE the top lies below the reactants or the products, so the barrier is only the rise to the higher of those."], "doubts": ["Some of these results are doubtful; see the notes after them."], "notes_on_the_results": {"doubts": ["Ta((CH3)3CN)(N(CH3)2)3(NH3)* has a pose 0.11 eV lower in rev-vdW-DF2 that counts as broken, though its Ta–C distance is only 3.02 Å, so its energy depends on where a bond is taken to end."]}, "run_times": ["a search for a fragment's poses with the learned potential PET-MAD (214 atoms): 2,445 s on 16 vCPUs (AMD EPYC).", "a search for a step's saddles with the learned potential PET-MAD (214 atoms): 2,263 s on 16 vCPUs (Intel Xeon).", "rev-vdW-DF2 search for a saddle and its ends in our DFT code, with the learned potential PET-MAD choosing the steps, 2 runs (214 atoms): 3,256 to 5,140 s each on 16 vCPUs (AMD EPYC).", "rev-vdW-DF2 relaxation of a slab in our DFT code (168 atoms): 202 s on 16 vCPUs (Intel Xeon).", "a run of our DFT code that needed more memory, 2 runs (168 to 214 atoms): 312 to 386 s each on 16 vCPUs (AMD EPYC).", "rev-vdW-DF2 single point on a slab in our DFT code, with a search for lower electronic states, 2 runs (168 to 214 atoms): 890 to 1,792 s each on 32 vCPUs (AMD EPYC, Intel Xeon).", "r²SCAN+rVV10 single point on a slab in our DFT code, with a search for lower electronic states, 2 runs (168 to 214 atoms): 827 to 1,000 s each on 16 vCPUs (Intel Xeon).", "optB88-vdW single point on a slab in our DFT code, with a search for lower electronic states, 2 runs (168 to 214 atoms): 198 to 496 s each on 16 vCPUs (AMD EPYC, Intel Xeon).", "RPBE single point on a slab in our DFT code, with a search for lower electronic states, 2 runs (168 to 214 atoms): 228 to 431 s each on 16 vCPUs (AMD EPYC, Intel Xeon).", "rev-vdW-DF2 single point on a slab in our DFT code, with a search for lower electronic states (168 atoms): 192 s on 16 vCPUs (AMD EPYC).", "searches for saddles and their ends with a learned potential, and not DFT (214 atoms): 40 s on one shared H100.", "rev-vdW-DF2 force constants of an adsorbate by finite differences in our DFT code, 8 runs (214 atoms): 3,875 to 11,589 s each on 16 vCPUs (AMD EPYC, Intel Xeon)."]}